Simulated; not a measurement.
{"formula": "SrSi(PO4)2", "space_group": "C2/m", "property": "electric field gradients and quadrupole couplings", "method": {"name": "r²SCAN", "program": "dft", "known_error": "In our tests on 74 crystals, 83 quadrupole couplings of various elements lay typically 10% from the measured ones, and within 25% four times in five, though small ones can be far off."}, "notes": ["The gradients are for atoms at rest. Vzz is the tensor's principal value of largest size. A coupling is the size of eQVzz/h, for the isotope's tabulated quadrupole moment Q (Stone, IAEA, INDC(NDS)-0833, 2021). A site's number counts its element's sites in the structure's order.", "The remaining notes are on the crystal's structure and ground state.", "The gap in r²SCAN is typically 20 to 30% too narrow, by our tests."], "structure": {"cell": {"a": 7.774, "b": 4.973, "c": 7.264, "beta": 94.26}, "sites": [["Sr", "2a", 0, 0, 0], ["Si", "2c", 0, 0, 0.5], ["P", "4i", 0.3654, 0, 0.7017], ["O", "4i", 0.2199, 0, 0.5502], ["O", "4i", 0.3135, 0, 0.8977], ["O", "8j", 0.0213, 0.2471, 0.3238]], "relaxed_in": "r²SCAN", "starting_structure": "a calculated one from the Open Quantum Materials Database"}, "values": {"sites": {"Sr": {"Vzz_1e21_V_per_m2": -6.74, "asymmetry": 0.18, "isotope": "87Sr", "quadrupole_coupling_size_MHz": 49.7, "highest_NQR_line_MHz": 8.26}, "Si": {"Vzz_1e21_V_per_m2": -1.77, "asymmetry": 0.29}, "P": {"Vzz_1e21_V_per_m2": -2.83, "asymmetry": 0.02}, "O1": {"Vzz_1e21_V_per_m2": 12.7, "asymmetry": 0.31, "Vzz_axis": "at 12° to its shortest bond (to P)", "isotope": "17O", "quadrupole_coupling_size_MHz": 7.86, "highest_NQR_line_MHz": 2.32}, "O2": {"Vzz_1e21_V_per_m2": 7.73, "asymmetry": 0.07, "Vzz_axis": "towards a neighbouring P", "isotope": "17O", "quadrupole_coupling_size_MHz": 4.78, "highest_NQR_line_MHz": 1.43}, "O3": {"Vzz_1e21_V_per_m2": 11.2, "asymmetry": 0.39, "Vzz_axis": "at 14° to its shortest bond (to P)", "isotope": "17O", "quadrupole_coupling_size_MHz": 6.92, "highest_NQR_line_MHz": 2.02}}}, "ground_state": {"method": "r²SCAN", "program": "dft", "energy_above_hull_meV_per_atom": 0, "magnetic_order": "none"}, "notes_on_the_results": {"notes": ["By Löwdin's projections, O1's p orbital along the axis of Vzz holds 1.52 electrons, and the two across it 1.82 each on average; O2's p orbital along the axis of Vzz holds 1.56 electrons, and the two across it 1.76 each on average; O3's p orbital along the axis of Vzz holds 1.52 electrons, and the two across it 1.80 each on average. These counts move charge from anions to cations, so they compare only between sites with like neighbours, and to about 0.03 electron. In our tests such counts followed large changes of a gradient, but not always those of about 10%."]}, "run_times": {"this_property": ["r²SCAN single point with electric field gradients (12 atoms, 288 k-points): 11 s on 4 vCPUs (AMD EPYC).", "r²SCAN single point (12 atoms, 288 k-points): 17 s on 4 vCPUs (AMD EPYC).", "Together these used 1.9 vCPU-minutes."]}}